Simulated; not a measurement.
{"formula": "HgSnSe", "space_group": "Cmme", "property": "lattice thermal conductivity", "of": {"temperature_K": 300}, "method": {"name": "harmonic phonons by finite displacements in r²SCAN+rVV10", "program": "Our DFT code for the forces and phonopy 4.13 for the interpolation, with our own scripts for the force constants and sums", "known_error": "In our tests of r²SCAN, 11 of 136 crystals with a measured structure had an imaginary mode, and in 7 crystals whose lowest mode was at 20i to 73i cm⁻¹, VASP's lay within 9 cm⁻¹ of it."}, "notes": ["The electrons are smeared by 0.15 eV, which weakens any anomaly that comes from the Fermi surface.", "In a metal an imaginary mode can depend on the functional: in our test on a compound without moments, one of about 70i cm⁻¹ in r²SCAN was a real 75 in PBEsol.", "The k-points can move a metal's low modes far: in our tests a denser mesh raised one by half in one metal, and made a large imaginary one real in another.", "The values leave out spin–orbit coupling."], "caution": "Some of these results are doubtful; see the notes after them.", "values": {"conductivity_W_per_m_K": null}, "structure": {"cell": {"a": 5.913, "b": 6.014, "c": 8.958}, "sites": [["Hg", "4c", 0, 0, 0], ["Sn", "4g", 0, 0.25, 0.3358], ["Se", "4g", 0, 0.25, 0.6445]], "relaxed_in": "r²SCAN+rVV10", "starting_structure": "a calculated one from the Alexandria database"}, "ground_state": {"method": "r²SCAN+rVV10", "program": "our DFT code", "energy_above_hull_meV_per_atom": 43, "magnetic_order": "none"}, "notes_on_the_results": {"notes": ["No conductivity was calculated, since the Boltzmann equation needs every phonon to be real.", "The imaginary modes weren't calculated again with more k-points, although too few can make one where the bands are steep.", "There are imaginary modes at 3 of the 6 wavevectors that were calculated. The lowest calculated mode is 50i cm⁻¹ at Γ. It has 58% of its kinetic energy on Se and 39% on Sn, and moves the atoms mostly along b. Se moves furthest. So the crystal, as calculated, would distort at 0 K, unless zero-point motion prevents it. Heat can make such a structure stable, which harmonic phonons can't show.", "The remaining notes are on the crystal's structure and ground state.", "The crystal's relaxation began in space group C2/m with 6 atoms in the primitive cell, and ended within 0.03 Å of the higher symmetry of space group Cmme."]}, "run_times": {"this_property": ["Our DFT code, r²SCAN+rVV10 single point (6 atoms, 576 k-points): 21 s on 4 vCPUs (AMD EPYC).", "Our DFT code, r²SCAN+rVV10 single point, 30 runs: from 20 s (6 atoms, 576 k-points) to 1.9 min (12 atoms, 288 k-points) on 16 vCPUs, summing to 22 min.", "phonopy, phonon spectrum and thermal properties from given force constants (6 atoms): 2 s on 4 vCPUs (Intel Xeon).", "phonopy, phonon density of states from given force constants (6 atoms): 2 s on 4 vCPUs (Intel Xeon).", "Together these used 6.0 vCPU-hours."]}}